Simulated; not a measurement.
{"material": "amorphous C₆₁H₃₉ at 1.680 g/cm³", "family": "covalent amorphous films", "design": {"base": "C", "second": "H", "second_percent": 39, "third": null, "third_percent": 0, "fourth": null, "fourth_percent": 0, "packing": 66}, "nominal_atomic_percent": {"C": 61.0, "H": 39.0}, "method": "One cell of this glass, which learned potentials quenched from the melt and DFT then relaxed. One cell's values scatter about the glass's. Springs hindered gas molecules from forming while it was hot, and where there is Si they also hinder any O from bonding to C or H. The density is an input. So fast a quench leaves far more dangling bonds than a real film has, and the composition may really crystallise or unmix. VASP then calculated the cells in r²SCAN+rVV10 at one k-point, without spin. A cell counts as relaxed if no force is over 0.15 eV/Å. A learned potential proposes how the ions follow a strain or a field, and directions in which it slides are pinned. That can leave one cell's modulus a fifth too high. The moduli are Voigt's averages, an upper bound. Neighbours are counted within 0.4 Å of the sum of their covalent radii but not across four-membered rings, and their means are over the atoms other than hydrogen. The mean bond length averages each kind of bond's median, and leaves out bonds to hydrogen. The formation energy is from the elements' crystals and molecules, whose runs had their own cutoff and k-meshes, with no correction. The electrons' responses are plain r²SCAN's. The spectrum is of independent electrons on a finer mesh, with the empty bands raised by HSE06's shift. The index is at 633 nm, from ε∞ in a finite field, with that spectrum's dispersion. A defect's absorption can pull a cell's index below √ε∞.", "check_against_measurements": {"summary": "Against measurements on deposited films, at their measured densities, this method's mean error, and its root-mean-square error in a change, were: Young's modulus 15% high and 31% (9 cases, and 4 with no value); index 31% high and 76% (10 cases, and 7 with no value); dielectric constant κ 4% low and 23% (13 cases, and 1 with no value). Over amorphous materials of all sorts, they were 1% high and 2% for 50 bond lengths, and 1% high and 13% for 53 coordination numbers. The index did no better than predicting no change. No formation energy or thermal conductivity was compared.", "properties": {"Young's modulus": {"bar": "missed, with an error in a change of 31%, against a bar of 22% and 143% for predicting no change", "least_change_taken_as_resolved": "37%"}, "dielectric constant κ": {"bar": "missed, with an error in a change of 23%, against a bar of 15% and 40% for predicting no change", "least_change_taken_as_resolved": "27%"}, "mean bond length": {"bar": "missed, with an error in a change of 2.7% among films, against a bar of 2% and 22% for predicting no change", "least_change_taken_as_resolved": "4%"}, "mean coordination number": {"bar": "missed, with an error in a change of 13% (15% among films), against a bar of 10% and 69% for predicting no change", "least_change_taken_as_resolved": "17%"}}, "failed": {"refractive index": "an error in a change of 76%, against a bar of 3.5% and 18% for predicting no change"}}, "atoms_in_the_cell": {"C": 84, "H": 54}, "density_g_per_cm3": 1.68, "youngs_modulus_gpa": 85.91, "mean_coordination": 3.238, "mean_bond_length_angstrom": 1.44, "formation_energy_ev_per_atom": 0.168, "pressure_gpa": 4.703, "bulk_modulus_gpa": 72.562, "shear_modulus_gpa": 32.975, "hse06_gap_between_levels_at_gamma_ev": 0.637, "failures": ["It gave no response to a field. The electrons didn't reach self-consistency."], "structure_from_the_learned_potential": {"cubic_cell_side_angstrom": 10.167, "positions_angstrom": {"C": [[9.801, 4.016, 8.563], [7.84, 6.74, 5.665], [7.03, 3.012, 1.464], [7.795, 7.553, 3.432], [5.009, 9.546, 8.07], [6.522, 6.158, 8.716], [10.155, 9.648, 1.144], [6.262, 5.281, 7.608], [3.107, 3.511, 6.619], [6.397, 7.86, 3.564], [6.64, 7.399, 5.91], [9.957, 9.212, 2.416], [3.898, 1.769, 5.09], [4.929, 1.792, 0.609], [7.603, 8.137, 9.694], [7.671, 6.876, 9.052], [4.393, 8.084, 5.185], [0.631, 0.83, 7.94], [9.098, 6.567, 8.698], [5.387, 0.338, 8.929], [0.351, 4.414, 3.192], [2.043, 5.498, 7.536], [3.001, 2.236, 6.003], [4.899, 5.057, 7.396], [4.335, 4.236, 6.39], [6.786, 8.555, 0.518], [5.933, 2.917, 0.392], [3.756, 0.372, 4.586], [9.568, 1.238, 3.453], [2.326, 6.776, 4.131], [2.577, 5.582, 3.213], [0.77, 2.135, 8.574], [4.258, 5.75, 8.464], [9.555, 5.065, 6.24], [6.717, 10.011, 0.858], [4.269, 9.541, 5.597], [0.935, 7.4, 3.895], [0.281, 6.074, 5.852], [2.897, 5.921, 8.644], [0.822, 8.244, 2.765], [5.391, 0.374, 0.242], [1.768, 8.274, 1.722], [2.362, 3.563, 1.889], [4.017, 7.815, 2.779], [1.379, 6.393, 6.75], [3.542, 7.659, 4.039], [5.733, 2.306, 3.51], [2.045, 4.074, 7.292], [0.84, 3.406, 7.703], [9.706, 3.798, 7.053], [8.594, 7.123, 4.514], [6.394, 4.582, 3.291], [9.673, 2.679, 9.274], [4.858, 7.044, 0.261], [0.755, 8.706, 7.403], [5.872, 7.884, 4.871], [7.414, 3.287, 6.904], [5.422, 7.93, 2.47], [2.285, 0.165, 4.27], [8.231, 5.492, 6.256], [5.745, 4.866, 4.464], [9.667, 5.263, 0.454], [9.679, 1.83, 4.796], [2.511, 6.546, 9.804], [4.69, 10.036, 6.766], [1.659, 7.77, 7.136], [5.755, 7.767, 1.119], [4.908, 2.633, 4.596], [6.432, 3.272, 2.808], [7.295, 4.674, 6.898], [9.56, 5.262, 9.292], [1.758, 9.345, 9.558], [1.212, 9.101, 0.617], [5.015, 3.919, 5.172], [1.777, 4.598, 2.795], [8.785, 1.67, 5.795], [8.665, 2.797, 6.665], [3.47, 7.073, 0.518], [5.222, 6.389, 9.27], [3.051, 7.702, 1.693], [7.729, 0.615, 5.885], [9.185, 9.928, 3.455], [1.044, 9.796, 8.342], [10.056, 6.939, 4.726]], "H": [[4.562, 1.813, 1.63], [9.448, 6.165, 1.013], [7.701, 3.832, 1.198], [2.256, 2.556, 2.3], [1.861, 3.569, 0.916], [8.228, 7.634, 2.445], [9.772, 2.726, 0.186], [4.049, 1.988, 10.154], [9.892, 5.271, 2.974], [0.275, 4.281, 4.263], [8.109, 9.834, 3.353], [3.418, 3.749, 1.711], [8.367, 8.841, 9.377], [9.698, 7.342, 9.169], [6.186, 7.362, 6.882], [7.17, 0.71, 6.809], [4.179, 7.458, 6.055], [1.616, 2.16, 9.265], [5.552, 1.315, 8.478], [9.907, 8.63, 7.025], [4.829, 8.527, 8.381], [7.623, 2.101, 1.464], [2.655, 7.942, 7.518], [2.158, 9.561, 3.537], [6.88, 5.37, 2.733], [10.078, 3.546, 2.717], [8.803, 1.8, 2.907], [6.412, 2.829, 9.58], [9.442, 9.488, 4.415], [1.7, 10.072, 5.15], [8.162, 9.785, 5.888], [2.746, 8.949, 9.371], [1.474, 6.64, 10.067], [4.615, 9.857, 0.603], [9.285, 6.654, 7.646], [10.004, 4.41, 1.003], [1.89, 1.083, 3.853], [8.76, 2.133, 9.027], [5.399, 3.87, 0.368], [4.73, 0.944, 6.778], [4.3, 0.24, 3.648], [5.713, 5.864, 4.83], [0.321, 1.386, 2.894], [2.169, 1.61, 6.284], [2.35, 6.378, 5.142], [6.702, 10.166, 1.937], [0.256, 2.598, 4.939], [5.757, 1.286, 3.159], [7.567, 0.373, 0.434], [7.019, 0.651, 5.059], [9.601, 0.27, 0.659], [6.518, 2.686, 6.949], [3.616, 5.489, 2.923], [0.125, 0.844, 6.985]]}}, "structure_relaxed_by_dft": {"cubic_cell_side_angstrom": 10.167, "positions_angstrom": {"C": [[9.798, 4.027, 8.582], [7.851, 6.759, 5.724], [7.01, 3.04, 1.438], [7.814, 7.562, 3.479], [4.981, 9.569, 8.056], [6.557, 6.2, 8.695], [10.151, 9.583, 1.124], [6.305, 5.249, 7.652], [3.105, 3.504, 6.607], [6.42, 7.876, 3.584], [6.627, 7.405, 5.939], [9.98, 9.184, 2.415], [3.893, 1.77, 5.057], [4.886, 1.819, 0.616], [7.611, 8.186, 9.68], [7.705, 6.916, 9.032], [4.383, 8.093, 5.205], [0.621, 0.838, 7.975], [9.141, 6.616, 8.712], [5.328, 0.361, 8.933], [0.259, 4.421, 3.183], [2.073, 5.472, 7.573], [2.974, 2.243, 5.944], [4.929, 4.99, 7.453], [4.353, 4.214, 6.417], [6.81, 8.597, 0.514], [5.889, 2.947, 0.385], [3.765, 0.377, 4.54], [9.58, 1.233, 3.422], [2.326, 6.72, 4.124], [2.541, 5.513, 3.215], [0.75, 2.134, 8.624], [4.294, 5.702, 8.504], [9.584, 5.094, 6.305], [6.705, 10.064, 0.831], [4.248, 9.557, 5.58], [0.963, 7.387, 3.918], [0.326, 6.078, 5.876], [2.929, 5.847, 8.696], [0.838, 8.204, 2.779], [5.348, 0.395, 0.25], [1.787, 8.229, 1.722], [2.257, 3.502, 1.886], [4.042, 7.749, 2.793], [1.435, 6.385, 6.797], [3.552, 7.61, 4.054], [5.746, 2.313, 3.496], [2.055, 4.048, 7.32], [0.844, 3.393, 7.746], [9.723, 3.801, 7.072], [8.612, 7.127, 4.574], [6.395, 4.596, 3.287], [9.65, 2.695, 9.316], [4.879, 7.096, 0.241], [0.805, 8.732, 7.4], [5.876, 7.901, 4.893], [7.424, 3.268, 6.79], [5.45, 7.902, 2.473], [2.315, 0.156, 4.145], [8.26, 5.52, 6.331], [5.764, 4.869, 4.479], [9.621, 5.295, 0.461], [9.717, 1.814, 4.777], [2.543, 6.466, 9.864], [4.673, 10.062, 6.747], [1.684, 7.744, 7.241], [5.779, 7.792, 1.128], [4.933, 2.628, 4.597], [6.437, 3.289, 2.795], [7.324, 4.669, 6.94], [9.556, 5.288, 9.293], [1.792, 9.373, 9.58], [1.212, 9.04, 0.6], [5.046, 3.906, 5.183], [1.702, 4.558, 2.797], [8.828, 1.653, 5.776], [8.682, 2.803, 6.638], [3.499, 7.081, 0.514], [5.255, 6.412, 9.268], [3.076, 7.696, 1.705], [7.763, 0.599, 5.883], [9.219, 9.915, 3.449], [1.075, 9.81, 8.355], [10.079, 6.934, 4.774]], "H": [[4.521, 1.844, 1.643], [9.43, 6.209, 1.018], [7.669, 3.87, 1.163], [2.138, 2.49, 2.293], [1.742, 3.516, 0.916], [8.266, 7.624, 2.493], [9.772, 2.751, 0.229], [3.999, 2.014, 10.165], [9.828, 5.301, 2.956], [0.161, 4.27, 4.251], [8.14, 9.806, 3.359], [3.317, 3.673, 1.698], [8.351, 8.904, 9.321], [9.732, 7.372, 9.236], [6.13, 7.318, 6.887], [7.238, 0.68, 6.835], [4.17, 7.489, 6.097], [1.586, 2.148, 9.333], [5.482, 1.346, 8.489], [10.001, 8.726, 6.905], [4.816, 8.537, 8.349], [7.611, 2.13, 1.416], [2.636, 7.871, 7.74], [2.262, 9.628, 3.323], [6.856, 5.393, 2.716], [9.966, 3.564, 2.693], [8.79, 1.782, 2.895], [6.35, 2.865, 9.559], [9.491, 9.496, 4.416], [1.702, 9.946, 4.969], [8.183, 9.76, 5.844], [2.818, 9.056, 9.421], [1.504, 6.518, 10.152], [4.582, 9.876, 0.639], [9.383, 6.746, 7.674], [9.886, 4.425, 1.025], [1.903, 1.104, 3.812], [8.719, 2.165, 9.088], [5.351, 3.904, 0.382], [4.709, 0.973, 6.77], [4.359, 0.248, 3.627], [5.748, 5.864, 4.86], [0.318, 1.391, 2.837], [2.106, 1.64, 6.186], [2.357, 6.311, 5.134], [6.738, 0.076, 1.909], [0.299, 2.586, 4.906], [5.749, 1.298, 3.125], [7.528, 0.439, 0.358], [7.018, 0.662, 5.084], [9.605, 0.211, 0.633], [6.545, 2.652, 6.662], [3.576, 5.395, 2.908], [0.096, 0.839, 7.029]]}}, "run_times": ["melt and quenches on learned NEPs in LAMMPS, and an anneal on PET-MAD-S 1.6, 6 runs (138 to 139 atoms): 6,391 to 13,255 s each on 4 vCPUs (AMD EPYC).", "r²SCAN+rVV10 relaxation in VASP, 6 runs (138 to 139 atoms): 480 to 1,241 s each on 16 vCPUs (AMD EPYC, Intel Xeon).", "a step, with no result, 4 runs: 82 to 4,862 s each on 16 vCPUs (AMD EPYC).", "r²SCAN+rVV10 elastic constants in VASP, 6 runs (138 to 139 atoms): 780 to 1,807 s each on 16 vCPUs (AMD EPYC).", "HSE06 levels in VASP, 4 runs (138 to 139 atoms): 71 to 538 s each on 16 vCPUs (AMD EPYC, Intel Xeon).", "r²SCAN optical spectrum in VASP, 4 runs (138 to 139 atoms): 396 to 548 s each on 16 vCPUs (AMD EPYC)."]}